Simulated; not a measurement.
{"formula": "ScAl", "space_group": "Pm-3m", "property": "an error bar on a formation energy", "method": {"name": "BEEF-vdW's ensemble, starting from the crystal as relaxed in r²SCAN", "program": "VASP 6.6.1", "settings": {"compare": "elements"}, "run_in": "BEEF-vdW", "as_run": ["Energies in BEEF-vdW, by VASP. Each spread is one standard deviation over its ensemble of functionals, with the structures and densities held.", "The crystal was relaxed again in BEEF-vdW, without spin, as its ground state had no moments, and its volume stayed as it was."], "by_quantity": ["formation energy: BEEF-vdW, with its ensemble's spread"], "in_general": "The crystal, its elements and competing phases are relaxed in BEEF-vdW, which has an ensemble of variants (Wellendorff et al., 2012). All variants are GGAs with the same dispersion, so their spread misses shared errors. Of our 124 nonmagnetic compounds, 65% had a measured enthalpy within one spread. BEEF-vdW's formation enthalpies averaged 0.18 eV per atom too shallow for insulators, 0.12 for carbides, nitrides and borides, and about right for intermetallics. VASP gives the energies, their parts, forces and stresses, and ASE makes the ensemble's members from the parts. Our own scripts step the structures to their minima, take differences between phases, and work out the members' spread and shares."}, "notes": ["Energies in BEEF-vdW, by VASP. Each spread is one standard deviation over its ensemble of functionals, with the structures and densities held.", "It wasn't set against any competing phase."], "values": {"formation_energy_in_BEEF-vdW_in_eV_per_atom": -0.453, "spread_of_the_formation_energy_over_BEEF-vdW's_ensemble_in_eV_per_atom": 0.041}, "structure": {"cell": {"a": 3.37}, "sites": [["Sc", "1a", 0, 0, 0], ["Al", "1b", 0.5, 0.5, 0.5]], "relaxed_in": "r²SCAN", "starting_structure": "a calculated one from the Materials Project"}, "notes_on_the_results": {"notes": ["The crystal was relaxed again in BEEF-vdW, without spin, as its ground state had no moments, and its volume stayed as it was.", "Formation energy: −0.453 eV per atom, with a spread of 0.041, from hcp Sc (space group P6_3/mmc, ferromagnetic in BEEF-vdW, unlike the real metal) and fcc Al (space group Fm-3m)."], "on_the_method": {"uncertainty_of_the_calculation": {"formation energy": "0.04 eV per atom"}}}, "run_times": {"this_calculation": ["VASP, BEEF-vdW single point (2 atoms, 128 k-points, light settings): 8 s on 16 vCPUs (Intel Xeon).", "The learned potential PET-OMat, finite-difference Hessian to precondition DFT's relaxation, 2 runs (2 atoms): 8 to 9 s each on 4 vCPUs (AMD EPYC).", "VASP, BEEF-vdW relaxation, 2 runs (2 atoms, 3 steps): 43 s (2,916 k-points) and 63 s (1,372 k-points) on 16 vCPUs (AMD EPYC).", "VASP, BEEF-vdW single point with its error ensemble, 3 runs: from 16 s (2 atoms, 2,916 k-points) to 95 s (2 atoms, 2,560 k-points, spin-polarised) on 16 vCPUs, summing to 2.1 min.", "Together these used 65 vCPU-minutes."]}}